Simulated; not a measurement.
{"formula": "Cs2CuAuH6", "space_group": "I4/mmm", "property": "Mössbauer parameters", "of": {"nucleus": "197Au"}, "method": {"name": "r²SCAN", "program": "dft", "known_error": "Those of linear gold(I) were 11 to 38% too small, and those of square-planar gold(III) up to 1.9 mm/s off, most of all where the measured one is near zero."}, "notes": ["Spin–orbit coupling is left out, which can move the gradients at and beside Au. In our tests it moved some heavy elements' by next to nothing, and Bi's in Bi₂Se₃ by over half.", "The line was fitted to shifts from −1.47 to +2.45 mm/s, so one outside that range may be further off.", "The remaining notes are on the crystal's structure and ground state.", "The gap in r²SCAN is typically 20 to 30% too narrow, by our tests."], "structure": {"cell": {"a": 6.143, "c": 9.498}, "sites": [["Cs", "4d", 0, 0.5, 0.25], ["Cu", "2a", 0, 0, 0], ["Au", "2b", 0, 0, 0.5], ["H", "4e", 0, 0, 0.1617], ["H", "8h", 0.3106, 0.3106, 0]], "relaxed_in": "r²SCAN", "starting_structure": "a calculated one, made by putting other elements into a structure from the Materials Project or the Crystallography Open Database and relaxing it with the learned potential PET-OMat"}, "values": {"sites": {"Au": {"isomer_shift_mm_per_s": null, "quadrupole_splitting_mm_per_s": 9.67, "Vzz_1e21_V_per_m2": 91.2, "asymmetry": 0, "Vzz_axis": "along c"}}}, "ground_state": {"method": "r²SCAN", "program": "dft", "energy_above_hull_meV_per_atom": 51, "magnetic_order": "none"}, "notes_on_the_results": {"notes": ["The parameters are for atoms at rest. Velocities are for the γ ray of 77.3 keV. The splitting has the sign of eQVzz, for the ground level's tabulated quadrupole moment Q of +547 mb (Stone, IAEA, INDC(NDS)-0833, 2021).", "At Au the isomer shift comes out as +5.23 mm/s.", "By Löwdin's projections in the DFT code, Au's d orbitals hold 9.40 electrons, and dxy + dx²−y² − (dxz + dyz)/2 − dz² is −0.37, with z along the axis of Vzz. These counts move charge from anions to cations, so they compare only between sites with like neighbours, and to about 0.03 electron. A positive imbalance makes Vzz more positive, but uneven p orbitals, which aren't counted, often outweigh it.", "The isomer shift is against a source in Pt, from the density at the nucleus by a straight line that is fitted to the measured shifts of 12 sites. It misses those by nearly a fifth of their range, so the shift isn't given as a value."]}, "run_times": {"this_property": ["r²SCAN single point with electric field gradients (10 atoms, 200 k-points): 21 s on 4 vCPUs (Intel Xeon).", "r²SCAN single point (10 atoms, 200 k-points): 12 s on 4 vCPUs (Intel Xeon).", "Together these used 2.2 vCPU-minutes."]}}